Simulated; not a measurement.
{"formula": "Na5LiNi2(CO3)2(PO4)2", "space_group": "Pm", "property": "Bader charges", "method": {"name": "r²SCAN+U (U = 2.4 eV on Ni), with Bader's analysis of the density", "program": "our DFT code", "known_error": "In our tests on over 100 crystals, our DFT code's and VASP's mean charges of an element differed by 0.01 e in the median, and by about 0.3 e at most, in perchlorates, where our DFT code's match a calculation with all the electrons."}, "notes": ["Sites are numbered by element in the order of the structure's list, and are given only where an element's atoms differ by 0.05 e or more.", "A Bader charge is not an oxidation state: in a salt it's usually smaller, and in an alloy it also counts how the atoms share the space.", "Our own script averages the atoms' charges, and gives any maximum of the density on a bond between two like atoms of a non-metal or metalloid to those atoms.", "The remaining notes are on the crystal's structure and ground state.", "In our tests on oxides of divalent Mn or Ni, the gap in r²SCAN with a U was mostly too narrow, by up to 1.8 eV.", "r²SCAN+U can choose the wrong magnetic order, or give one to a crystal that really has none."], "values": {"mean_charges_e": {"Na": 0.89, "Li": 0.91, "Ni": 1.39, "C": 2.34, "P": 3.86, "O": -1.47}, "charges_of_unlike_sites_e": {"O1": -1.32, "O2": -1.56, "O3": -1.37, "O4": -1.31, "O5": -1.56, "O6": -1.38, "O7": -1.55, "O8": -1.31, "O9": -1.56, "O10": -1.34, "O11": -1.58, "O12": -1.57}, "mean_basin_volumes_Å3": {"Na": 8.2, "Li": 3.7, "Ni": 9.4, "C": 3.5, "P": 2.8, "O": 15.4}}, "structure": {"cell": {"a": 5.084, "b": 6.598, "c": 8.695, "beta": 92.28}, "sites": [["Na", "1a", 0, 0, 0], ["Na", "2c", 0.0291, 0.2572, 0.6507], ["Na", "2c", 0.5114, 0.2435, 0.1865], ["Li", "1b", 0.5465, 0.5, 0.8111], ["Ni", "1a", 0.5506, 0, 0.5727], ["Ni", "1b", 0.9872, 0.5, 0.2635], ["C", "1a", 0.4909, 0, 0.8558], ["C", "1b", 0.0706, 0.5, 0.9699], ["P", "1a", 0.0505, 0, 0.3327], ["P", "1b", 0.4869, 0.5, 0.505], ["O", "1a", 0.2864, 0, 0.763], ["O", "1a", 0.3524, 0, 0.3659], ["O", "1a", 0.4685, 0, 0.0013], ["O", "1a", 0.7186, 0, 0.7955], ["O", "1a", 0.9133, 0, 0.486], ["O", "1b", 0.1565, 0.5, 0.8334], ["O", "1b", 0.1864, 0.5, 0.4692], ["O", "1b", 0.2377, 0.5, 0.0863], ["O", "1b", 0.6277, 0.5, 0.3526], ["O", "1b", 0.8224, 0.5, 0.9952], ["O", "2c", 0.562, 0.3158, 0.6078], ["O", "2c", 0.9744, 0.1868, 0.2329]], "relaxed_in": "r²SCAN+U (U = 2.4 eV on Ni)", "starting_structure": "a calculated one from the Materials Project"}, "ground_state": {"method": "r²SCAN+U", "program": "our DFT code", "energy_above_hull_meV_per_atom": 13, "magnetic_order": "antiferromagnetic"}, "run_times": {"this_property": ["Our DFT code, r²SCAN+U single point with Bader charges (52 atoms, 72 k-points, spin-polarised): 4.5 min on 16 vCPUs (Intel Xeon)."]}}